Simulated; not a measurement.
{"formula": "Y2Hf3Zn2", "space_group": "R3m", "property": "electric field gradients and quadrupole couplings", "method": {"name": "r²SCAN", "program": "dft", "known_error": "In our tests on 74 crystals, 83 quadrupole couplings of various elements lay typically 10% from the measured ones, and within 25% four times in five, though small ones can be far off."}, "notes": ["The gradients are for atoms at rest. Vzz is the tensor's principal value of largest size. A coupling is the size of eQVzz/h, for the isotope's tabulated quadrupole moment Q (Stone, IAEA, INDC(NDS)-0833, 2021). A site's number counts its element's sites in the structure's order.", "Spin–orbit coupling is left out, which can move the gradients at and beside Hf. In our tests it moved some heavy elements' by next to nothing, and Bi's in Bi₂Se₃ by over half."], "structure": {"cell": {"a": 4.958, "c": 22.068}, "sites": [["Y", "3a", 0, 0, 0], ["Y", "3a", 0, 0, 0.4347], ["Hf", "3a", 0, 0, 0.1762], ["Hf", "3a", 0, 0, 0.5779], ["Hf", "3a", 0, 0, 0.8462], ["Zn", "3a", 0, 0, 0.2993], ["Zn", "3a", 0, 0, 0.712]], "relaxed_in": "r²SCAN", "starting_structure": "a calculated one from the Open Quantum Materials Database"}, "values": {"sites": {"Y1": {"Vzz_1e21_V_per_m2": 1.96, "asymmetry": 0.0}, "Y2": {"Vzz_1e21_V_per_m2": -4.37, "asymmetry": 0.0}, "Hf1": {"Vzz_1e21_V_per_m2": -8.06, "asymmetry": 0.0, "isotope": "177Hf", "quadrupole_coupling_size_MHz": 657, "highest_NQR_line_MHz": 141}, "Hf2": {"Vzz_1e21_V_per_m2": -2.38, "asymmetry": 0.0, "isotope": "177Hf", "quadrupole_coupling_size_MHz": 194, "highest_NQR_line_MHz": 41.6}, "Hf3": {"Vzz_1e21_V_per_m2": -9.25, "asymmetry": 0.0, "isotope": "177Hf", "quadrupole_coupling_size_MHz": 754, "highest_NQR_line_MHz": 162}, "Zn1": {"Vzz_1e21_V_per_m2": -1.28, "asymmetry": 0.0, "Vzz_axis": "along c (along its bonds to Hf and Y)", "isotope": "67Zn", "quadrupole_coupling_size_MHz": 3.78, "highest_NQR_line_MHz": 1.13}, "Zn2": {"Vzz_1e21_V_per_m2": -3.57, "asymmetry": 0.0, "Vzz_axis": "along c (towards a neighbouring Hf)", "isotope": "67Zn", "quadrupole_coupling_size_MHz": 10.5, "highest_NQR_line_MHz": 3.16}}}, "ground_state": {"method": "r²SCAN", "program": "dft", "energy_above_hull_meV_per_atom": 91, "magnetic_order": "none"}, "notes_on_the_results": {"notes": ["At Y1, Y2, Hf1, Hf2 and Hf3, a coarser mesh of k-points may change the gradient by up to a quarter, or by 0.04 × 10²¹ V/m² where it is small."]}, "run_times": {"this_property": ["r²SCAN single point with electric field gradients (7 atoms, 2,704 k-points): 26 s on 16 vCPUs (AMD EPYC).", "r²SCAN single point with electric field gradients (7 atoms, 1,323 k-points): 61 s on 4 vCPUs (Intel Xeon).", "Together these used 11 vCPU-minutes."]}}